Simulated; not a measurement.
{"formula": "PrMoO4Cl", "space_group": "P2_1/c", "property": "refractive index and optical absorption", "method": {"name": "r²SCAN by independent particles, moved to HSE06's gap, without excitons, local fields, phonons or spin–orbit coupling", "program": "our DFT code", "known_error": "We have no test with 4f electrons held in the core, and in our tests on 54 other crystals with direct gaps over 1.2 eV, it missed the refractive index measured below the gap by 3% on average."}, "notes": ["The 4f electrons of Pr are held in the core, so every transition from or to them is missing, and the real crystal can absorb light below these onsets.", "The onsets share the error of HSE06's gap. In our tests on 35 oxides of early transition metals to which it gave over 4 eV, HSE06's gap was always wider than the measured one, mostly an edge of absorption, by 1.0 eV on average.", "The remaining notes are on the crystal's structure and ground state.", "Pr is calculated as trivalent, with its 4f electrons held in the core, so their moment and levels are left out. Its PAW file is pslibrary's, regenerated with an added f projector that was set by agreement with VASP.", "Pr's filled 4f level can really lie above the anions' bands, and narrow the gap greatly.", "The gap in r²SCAN is usually too narrow, unless a real 4f level lies inside it."], "caution": "The crystal's structure or ground state is in some doubt; see the notes after the results.", "values": {"refractive_index_at_long_wavelengths": 2.09, "electronic_permittivity": 4.36, "refractive_index_at_589_nm": 2.14, "refractive_index_at_589_nm_by_polarisation": {"along c": 2.13, "along b": 2.15, "along a": 2.16}, "birefringence_at_long_wavelengths": 0.033, "birefringence_at_589_nm": 0.036, "abbe_number": 27, "onset_of_direct_absorption_at_1_per_μm_eV": 4.52, "onset_above_band_gap_eV": 0.48, "onset_of_direct_absorption_at_10_per_μm_eV": 4.88, "direct_absorption_at_589_nm_per_μm": 0, "efficiency_of_an_ideal_solar_cell_0.5_μm_thick_by_direct_absorption_percent": 0.0}, "structure": {"cell": {"a": 19.138, "b": 5.845, "c": 7.913, "beta": 90.07}, "sites": [["Pr", "4e", 0.1046, 0.1962, 0.122], ["Pr", "4e", 0.3954, 0.695, 0.3729], ["Mo", "4e", 0.1783, 0.7433, 0.8399], ["Mo", "4e", 0.3216, 0.2472, 0.0889], ["O", "4e", 0.1322, 0.0098, 0.4071], ["O", "4e", 0.1356, 0.0187, 0.8449], ["O", "4e", 0.1719, 0.6786, 0.621], ["O", "4e", 0.232, 0.2348, 0.625], ["O", "4e", 0.2679, 0.7419, 0.8789], ["O", "4e", 0.3284, 0.1802, 0.8705], ["O", "4e", 0.3645, 0.5105, 0.658], ["O", "4e", 0.3673, 0.5179, 0.0949], ["Cl", "4e", 0.0106, 0.7357, 0.6282], ["Cl", "4e", 0.4896, 0.2352, 0.8749]], "relaxed_in": "r²SCAN", "starting_structure": "a calculated one from the Materials Project"}, "ground_state": {"method": "r²SCAN", "program": "our DFT code", "energy_above_hull_meV_per_atom": 0, "magnetic_order_without_4f_moments": "none"}, "notes_on_the_results": {"notes": ["Every transition is moved up by 0.88 eV, which makes the least direct gap 4.04 eV, as in HSE06. That is also its band gap.", "The transition across r²SCAN's least direct gap, at Γ, is forbidden or nearly so: its Kane energy 2|p|²/m is under 0.01 eV. The first transition at that point whose mean Kane energy is 1 eV or more lies 1.30 eV higher.", "Direct absorption that is under 1 per μm, but can still matter in a thick piece, begins at the least direct gap of 4.04 eV.", "Some polarisation reaches 1 per μm at 4.46 eV, and at 4.62 eV all of them do, a spread of 0.16 eV. The first polarisation lies along b and the last nearly perpendicular to the ab plane, 90° apart.", "Up to 11 eV, the mean ε₂, smoothed by 0.1 eV, has peaks of 5.6 at 5.4 eV, 6.3 at 8.0 eV and 6.7 at 9.1 eV.", "The remaining notes are on the crystal's structure and ground state.", "Learned potentials relaxed some other structures of this formula and put them higher, and DFT didn't calculate them, so one may still be lower."]}, "run_times": {"this_property": ["Our DFT code, HSE06 single point with band energies (56 atoms, 8 k-points, bands at 4 k-points): 6.8 min on 32 vCPUs (AMD EPYC).", "Our DFT code, r²SCAN single point with independent-particle optics (56 atoms, 24 k-points, 12-point k-mesh for the optics, 485 bands, k·p interpolation between the k-points): 1.7 min on 16 vCPUs (AMD EPYC).", "Our DFT code, r²SCAN single point with independent-particle optics (56 atoms, 24 k-points, 1 k-point for the optics, 171 empty bands): 48 s on 16 vCPUs (AMD EPYC).", "Together these used 4.3 vCPU-hours."]}}